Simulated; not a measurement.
{"formula": "SrTm2S4", "space_group": "Pnma", "property": "electric field gradients and quadrupole couplings", "method": {"name": "r²SCAN", "program": "our DFT code", "known_error": "In our tests on 74 crystals, 83 quadrupole couplings of various elements lay typically 10% from the measured ones, and within 25% four times in five, though small ones can be far off."}, "notes": ["The gradients are for atoms at rest. Vzz is the tensor's principal value of largest size. A coupling is the size of eQVzz/h, for the isotope's tabulated quadrupole moment Q (Stone, IAEA, INDC(NDS)-0833, 2021). A site's number counts its element's sites in the structure's order.", "Any hyperfine field from the 4f moments of Tm is left out.", "The remaining notes are on the crystal's structure and ground state.", "Tm is calculated as trivalent, with its 4f electrons held in the core, so their moment and levels are left out. Its PAW file is pslibrary's, regenerated with an added f projector that was set by agreement with VASP.", "Tm's empty 4f level may really lie below the conduction band, and narrow the gap.", "The gap in r²SCAN is usually too narrow, unless a real 4f level lies inside it."], "caution": "Some of these results are doubtful; see the notes after them.", "structure": {"cell": {"a": 11.948, "b": 3.932, "c": 14.167}, "sites": [["Sr", "4c", 0.2409, 0.25, 0.163], ["Tm", "4c", 0.0639, 0.25, 0.3894], ["Tm", "4c", 0.082, 0.25, 0.9001], ["S", "4c", 0.0869, 0.25, 0.5769], ["S", "4c", 0.2944, 0.25, 0.8302], ["S", "4c", 0.373, 0.25, 0.5276], ["S", "4c", 0.4745, 0.25, 0.2841]], "relaxed_in": "r²SCAN", "starting_structure": "a calculated one from the Materials Project"}, "values": {"sites": {"Sr": {"Vzz_1e21_V_per_m2": 0.3, "asymmetry": 0.69, "isotope": "87Sr", "quadrupole_coupling_size_MHz": 2.19, "highest_NQR_line_MHz": 0.35}, "Tm1": {"Vzz_1e21_V_per_m2": null}, "Tm2": {"Vzz_1e21_V_per_m2": null}, "S1": {"Vzz_1e21_V_per_m2": -1.71, "asymmetry": 0.66, "Vzz_axis": "at 26° to its shortest bond (to Tm)", "isotope": "33S", "quadrupole_coupling_size_MHz": 2.87, "highest_NQR_line_MHz": 1.54}, "S2": {"Vzz_1e21_V_per_m2": -1.39, "asymmetry": 0.13, "Vzz_axis": "towards a neighbouring Tm", "isotope": "33S", "quadrupole_coupling_size_MHz": 2.34, "highest_NQR_line_MHz": 1.17}, "S3": {"Vzz_1e21_V_per_m2": -1.37, "asymmetry": 0.08, "Vzz_axis": "towards a neighbouring Tm", "isotope": "33S", "quadrupole_coupling_size_MHz": 2.3, "highest_NQR_line_MHz": 1.15}, "S4": {"Vzz_1e21_V_per_m2": -1.97, "asymmetry": 0.45, "Vzz_axis": "along b", "isotope": "33S", "quadrupole_coupling_size_MHz": 3.3, "highest_NQR_line_MHz": 1.7}}}, "ground_state": {"method": "r²SCAN", "program": "our DFT code", "energy_above_hull_meV_per_atom": 0, "magnetic_order_without_4f_moments": "none"}, "notes_on_the_results": {"notes": ["In 10²¹ V/m², Vzz comes out as +6.05 (asymmetry 0.96) at Tm1 and −2.34 (asymmetry 0.77) at Tm2. That isn't given as a value, since the 4f electrons are frozen as a round shell, which leaves out their own gradient.", "By Löwdin's projections, S1's p orbital along the axis of Vzz holds 1.62 electrons, and the two across it 1.59 each on average; S2's p orbital along the axis of Vzz holds 1.62 electrons, and the two across it 1.61 each on average; S4's p orbital along the axis of Vzz holds 1.63 electrons, and the two across it 1.59 each on average. These counts move charge from anions to cations, so they compare only between sites with like neighbours, and to about 0.03 electron. In our tests an imbalance of under 0.2 electron followed the gradient poorly.", "Where the asymmetry is near 1, Vzz's sign and axis say little."]}, "run_times": {"this_property": ["Our DFT code, r²SCAN single point with electric field gradients (28 atoms, 56 k-points): 15 s on 16 vCPUs (AMD EPYC).", "Our DFT code, r²SCAN single point (28 atoms, 56 k-points): 23 s on 16 vCPUs (AMD EPYC).", "Together these used 10 vCPU-minutes."]}}